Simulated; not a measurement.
{"material": "ZnO with Mg on 66.7% of the cation sites, as a (0001) film at -1% biaxial strain", "series": ["ZnO with n Mg on cation sites, in a cell of 48 formula units, as a film at -1% strain: the number n changes", "ZnO with 32 Mg on cation sites, in a cell of 48 formula units, as a film: the strain changes"], "method": "Plane-wave PAW DFT in our DFT code, with static nuclei, in a neutral periodic cell of 48 formula units, Mg32Zn16O48. Structures were searched with the learned potential PET-MAD, which also proposed the steps, and relaxed on r²SCAN+rVV10's forces at the k-point (¼, ¼, ¼). Values in r²SCAN, PBEsol and LDA are each relaxed again in that functional, on its own lattice, and HSE06's are single points on the r²SCAN+rVV10 structures. Energies, gaps and charges are taken on four k-points that include Γ, after a search for lower electronic states, which also tries spin in the main method, and in the others if the gap is narrow. A gap is between the last filled and the first empty level there, a defect's included. The smooth cutoff is centred at 570 eV, or 510 eV in HSE06. The film is a bulk cell with no surfaces, whose plane is held at this strain from the same composition's stress-free wurtzite phase (positive is tensile). Its height is free. The cations are in one fixed quasi-random arrangement. Coordinations are Hoppe's effective ones, with their weighted bond lengths. The layered structure is the wurtzite's own cell, relaxed with each column's mean buckling held at zero, so it needn't be a minimum. Two cells' levels are lined up by the mean electrostatic potential at their O atoms. There is no vibrational, surface or interface energy.", "known_errors": ["The checks against measurements give mean differences, for r²SCAN+rVV10 unless another method is named. Our marks were set beforehand. A value's is in brackets, and changes between compositions or stresses have to be within 50% of their size, with 80% going the right way.", "The lattice constant a, against AlScN and GaScN films: 0.8% off on 13 values (mark 1%); the changes are 31% off; 9 of 9 go the right way. This met our marks.", "The ratio c/a, against AlScN, AlBN, GaScN and ZnMgO films: 0.9% off on 20 values (mark 1.5%); the changes are 33% off; 12 of 12 go the right way. This met our marks.", "The HSE06 gap, against AlScN, AlBN, AlYN and ZnMgO films: 12% off on 13 values (mark 10%); the changes are 39% off; 7 of 8 go the right way. This missed our marks.", "The dopant's share past which rock salt is lower than wurtzite, against where it first appears in films: 33% off on 4 values (mark 25%). This missed our marks. It's 49% against 35 to 40% in AlScN, 37% against 58% in ZnMgO, and 19% against 30% in AlCrN.", "Other dopants weren't checked, nor the effects of vacancies or strain.", "VASP's r²SCAN+rVV10 differs by 1% on 7 energies (of 339 meV per formula unit on average).", "In undoped crystals, on 33 energies (of 350 meV per formula unit on average), the differences from the RPA are 3% for r²SCAN+rVV10, 5% for r²SCAN, 9% for PBEsol, 6% for LDA and 4% for HSE06.", "A doped cell's stress-free phases are searched twice, the second time harder. So a lower form may remain.", "Another quasi-random arrangement of the dopants changed 36 energies between phases by 5% on average, and 27 meV per formula unit at most."], "energy_over_the_wurtzite_phase_meV_per_formula_unit": {"layered hexagonal (held flat)": {"r²SCAN+rVV10": 198.8, "r²SCAN": 206.9, "PBEsol": 195.5, "LDA": 199.6, "HSE06": 232.7, "methods_agree_on_the_sign": "yes"}}, "lowest_of_these": {"r²SCAN+rVV10": "wurtzite", "r²SCAN": "wurtzite", "PBEsol": "wurtzite", "LDA": "wurtzite", "HSE06": "wurtzite"}, "changes": {"from": "ZnO with Mg on 66.7% of the cation sites, as a (0001) film at 0% biaxial strain", "the layered hexagonal (held flat) phase's energy over the wurtzite phase's, in meV per formula unit": {"r²SCAN+rVV10": 64.0, "r²SCAN": 62.6, "PBEsol": 59.4, "LDA": 64.3, "HSE06": 63.0, "methods_agree_on_the_sign": "yes"}, "the wurtzite phase's gap, in eV": {"r²SCAN+rVV10": 0.03, "r²SCAN": 0.03, "PBEsol": 0.04, "LDA": 0.03, "HSE06": 0.07, "methods_agree_on_the_sign": "too close to tell"}, "the wurtzite phase's last filled and first empty levels, in eV": {"HSE06": [-0.03, 0.04]}}, "phases": {"wurtzite": {"search": "PET-MAD relaxed 17 starts, of which 17 kept this phase, and r²SCAN+rVV10 refined 1.", "r²SCAN+rVV10": {"a_A": 3.225, "c_A": 5.163, "c_over_a": 1.601, "mean_u": 0.3824, "least_and_most_buckling_of_a_column_A": [0.6, 0.61], "volume_per_cation_site_A3": 23.25, "by_element": {"Mg": {"coordination": 4.0, "bond_A": 1.958, "bader_charge_e": 1.73}, "Zn": {"coordination": 4.0, "bond_A": 1.97, "bader_charge_e": 1.26}, "O": {"coordination": 4.0, "bond_A": 1.962, "bader_charge_e": -1.58}}, "mean_stress_in_the_plane_GPa": -2.0}, "r²SCAN": {"a_A": 3.23, "c_A": 5.179}, "PBEsol": {"a_A": 3.234, "c_A": 5.184}, "LDA": {"a_A": 3.196, "c_A": 5.121}, "gap_eV": {"r²SCAN+rVV10": 2.95, "r²SCAN": 2.99, "PBEsol": 2.33, "LDA": 2.47, "HSE06": 4.2}}, "layered hexagonal (held flat)": {"r²SCAN+rVV10": {"a_A": 3.225, "c_A": 4.54, "c_over_a": 1.408, "mean_u": 0.5, "least_and_most_buckling_of_a_column_A": [0.0, 0.0], "volume_per_cation_site_A3": 20.44, "by_element": {"Mg": {"coordination": 3.8, "bond_A": 1.901, "bader_charge_e": 1.73}, "Zn": {"coordination": 3.4, "bond_A": 1.883, "bader_charge_e": 1.28}, "O": {"coordination": 3.6, "bond_A": 1.895, "bader_charge_e": -1.58}}, "mean_stress_in_the_plane_GPa": -28.6}, "r²SCAN": {"a_A": 3.23, "c_A": 4.569}, "PBEsol": {"a_A": 3.234, "c_A": 4.585}, "LDA": {"a_A": 3.196, "c_A": 4.494}, "gap_eV": {"r²SCAN+rVV10": 3.22, "r²SCAN": 3.26, "PBEsol": 2.57, "LDA": 2.73, "HSE06": 4.48}, "last_filled_and_first_empty_levels'_shifts_from_the_wurtzite_phase_eV": {"HSE06": [0.41, 0.69]}}}, "r²SCAN+rVV10_structure_of_the_wurtzite_phase": {"cell_A": [[9.674, 0.0, 0.0], [0.0, 11.171, 0.0], [0.0, 0.0, 10.326]], "fractional_positions": {"Mg": "0.9990 0.9997 0.0002; 0.9994 0.1672 0.2491; 0.1670 0.4169 0.2480; 0.0000 0.0008 0.5009; 0.9990 0.1689 0.7493; 0.9996 0.4997 0.9984; 0.1664 0.7498 0.9998; 0.1656 0.9158 0.2514; 0.9994 0.4981 0.5001; 0.1659 0.7501 0.4998; 0.1655 0.9173 0.7506; 0.3333 0.9996 0.0004; 0.5007 0.2508 0.9996; 0.3346 0.1671 0.2496; 0.5000 0.4156 0.2498; 0.3327 0.0012 0.5007; 0.3331 0.1668 0.7495; 0.5020 0.4173 0.7506; 0.3346 0.5006 0.0007; 0.4988 0.7506 0.9997; 0.3333 0.6662 0.2516; 0.3329 0.4986 0.5004; 0.5017 0.7492 0.5004; 0.3324 0.6656 0.7507; 0.4993 0.9170 0.7495; 0.6674 0.9978 0.9982; 0.6661 0.1656 0.2486; 0.8334 0.4167 0.2475; 0.8350 0.7500 0.9972; 0.6682 0.6686 0.2490; 0.6685 0.4992 0.4987; 0.8344 0.9175 0.7484", "Zn": "0.1674 0.2492 0.0008; 0.1663 0.2523 0.4995; 0.1684 0.4161 0.7517; 0.0001 0.6664 0.2497; 0.0011 0.6662 0.7504; 0.5004 0.2508 0.5016; 0.5000 0.9163 0.2510; 0.8331 0.2492 0.0008; 0.6658 0.0006 0.5011; 0.8327 0.2513 0.4991; 0.6669 0.1673 0.7504; 0.8317 0.4180 0.7515; 0.6650 0.5002 0.0023; 0.8335 0.9162 0.2508; 0.8323 0.7480 0.4998; 0.6661 0.6662 0.7514", "O": "0.0007 0.0006 0.1911; 0.1670 0.2497 0.1927; 0.9998 0.1664 0.4401; 0.1664 0.4184 0.4387; 0.0001 0.0018 0.6915; 0.1667 0.2498 0.6913; 0.0001 0.1661 0.9401; 0.1675 0.4173 0.9436; 0.0001 0.4990 0.1890; 0.1680 0.7501 0.1911; 0.0004 0.6651 0.4419; 0.1662 0.9170 0.4422; 0.0005 0.4990 0.6908; 0.1677 0.7509 0.6909; 0.0009 0.6659 0.9418; 0.1662 0.9167 0.9419; 0.3318 0.0002 0.1917; 0.5005 0.2498 0.1898; 0.3335 0.1669 0.4406; 0.5005 0.4177 0.4409; 0.3325 0.0002 0.6916; 0.4994 0.2509 0.6934; 0.3350 0.1661 0.9406; 0.4993 0.4166 0.9408; 0.3342 0.5000 0.1916; 0.4997 0.7490 0.1910; 0.3335 0.6663 0.4428; 0.4986 0.9162 0.4435; 0.3352 0.4997 0.6913; 0.4986 0.7501 0.6914; 0.3330 0.6666 0.9415; 0.4994 0.9166 0.9401; 0.6666 0.9995 0.1891; 0.8327 0.2497 0.1923; 0.6662 0.1665 0.4391; 0.8338 0.4173 0.4380; 0.6666 0.9997 0.6930; 0.8328 0.2512 0.6907; 0.6660 0.1653 0.9428; 0.8325 0.4168 0.9428; 0.6662 0.5008 0.1942; 0.8340 0.7502 0.1880; 0.6659 0.6655 0.4391; 0.8336 0.9165 0.4430; 0.6663 0.5005 0.6888; 0.8334 0.7502 0.6923; 0.6664 0.6676 0.9435; 0.8341 0.9162 0.9388"}}, "run_times": ["one phase's search with PET-MAD, and its r²SCAN+rVV10 relaxations in our DFT code (96 atoms): 117 s on 4 vCPUs (AMD EPYC).", "one phase's search with PET-MAD, and its r²SCAN+rVV10 relaxations in our DFT code (96 atoms): 112 s on 8 vCPUs (AMD EPYC).", "one phase's r²SCAN+rVV10 relaxations in our DFT code as a clamped film, with starts and steps from PET-MAD (96 atoms): 104 s on 8 vCPUs (AMD EPYC).", "one route's r²SCAN+rVV10 relaxations and elastic bands in our DFT code, with starts and steps from PET-MAD (96 atoms): 865 s on 8 vCPUs (Intel Xeon).", "r²SCAN+rVV10 single points in our DFT code, with a search for lower electronic states and Bader charges (96 atoms): 315 s on 8 vCPUs (AMD EPYC).", "the phases, bands and saddle relaxed again in r²SCAN, in our DFT code, with steps from PET-MAD (96 atoms): 488 s on 8 vCPUs (Intel Xeon).", "r²SCAN single points in our DFT code, with a search for lower electronic states (96 atoms): 106 s on 8 vCPUs (Intel Xeon).", "the phases, bands and saddle relaxed again in PBEsol, in our DFT code, with steps from PET-MAD (96 atoms): 628 s on 8 vCPUs (Intel Xeon).", "PBEsol single points in our DFT code, with a search for lower electronic states (96 atoms): 97 s on 8 vCPUs (Intel Xeon).", "the phases, bands and saddle relaxed again in LDA, in our DFT code, with steps from PET-MAD (96 atoms): 378 s on 8 vCPUs (Intel Xeon).", "LDA single points in our DFT code, with a search for lower electronic states (96 atoms): 129 s on 8 vCPUs (Intel Xeon).", "HSE06 single points in our DFT code, with a search for lower electronic states (96 atoms): 1,124 s on 16 vCPUs (Intel Xeon)."]}